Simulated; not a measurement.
{"formula": "SiAs2", "space_group": "Pbam", "property": "effective masses", "method": {"name": "r²SCAN+rVV10 without spin–orbit coupling or phonons, as the bare bands' conductivity masses, averaged over each edge's carriers at 300 K", "program": "The DFT code and BoltzTraP2 26.3.1", "known_error": "In our tests against HSE06 with spin–orbit coupling, r²SCAN's mean masses were 8% off for the electrons of 12 semiconductors and 13% off for the holes of nine, which were mostly too light."}, "notes": ["The layers lie in the ac plane.", "A carrier's mass is the harmonic mean over directions.", "The distance to the next band is the least at one k-point, among the states within 0.1 eV of the edge.", "Coordinates of k are in the reciprocal axes of the conventional cell.", "The remaining notes are on the crystal's structure and ground state.", "The gap in r²SCAN+rVV10 is typically 20 to 30% too narrow, by our tests."], "structure": {"cell": {"a": 10.171, "b": 15.047, "c": 3.65}, "sites": [["Si", "4g", 0.0918, 0.1462, 0], ["Si", "4h", 0.1897, 0.7641, 0.5], ["As", "4g", 0.1671, 0.2942, 0], ["As", "4g", 0.2277, 0.5449, 0], ["As", "4h", 0.0472, 0.8896, 0.5], ["As", "4h", 0.0983, 0.6141, 0.5]], "relaxed_in": "r²SCAN+rVV10", "starting_structure": "a calculated one from the Materials Project"}, "values": {"electron_mass_mₑ": 0.31, "electron_masses_by_direction_mₑ": {"along c": 0.13, "along b": 0.74, "along a": 1.0}, "electron_mass_within_layers_mₑ": 0.24, "electron_density_of_states_mass_mₑ": 0.77, "effective_density_of_conduction_states_at_300_K_per_cm3": 1.7e+19, "conduction_bottom_at": "near k = (0.38, 0, 0)", "distance_to_the_next_conduction_band_eV": 0.0, "hole_mass_mₑ": 0.49, "hole_masses_by_direction_mₑ": {"along a": 0.25, "along c": 0.85, "along b": 1.1}, "hole_mass_within_layers_mₑ": 0.38, "hole_density_of_states_mass_mₑ": 0.61, "effective_density_of_valence_states_at_300_K_per_cm3": 1.2e+19, "valence_top_at": "Γ", "distance_to_the_next_valence_band_eV": 0.27}, "ground_state": {"method": "r²SCAN+rVV10", "program": "dft", "energy_above_hull_meV_per_atom": 0, "magnetic_order": "none"}, "run_times": {"this_property": ["r²SCAN+rVV10 single point with band energies, 6 runs (24 atoms, 20 k-points): from 15 s (bands at 28 k-points) to 47 s (bands at 320 k-points) on 16 vCPUs (AMD EPYC), summing to 3.8 min.", "r²SCAN+rVV10 single point with band energies (24 atoms, 20 k-points, bands at 1 k-point): 15 s on 4 vCPUs (AMD EPYC).", "BoltzTraP2, band interpolation and Boltzmann transport (24 atoms, 8 bands, 647 irreducible k-points): 11 s on 4 vCPUs (Intel Xeon).", "Together these used 63 vCPU-minutes."]}}